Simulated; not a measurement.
{"formula": "MnInAlF6", "space_group": "P312", "property": "Bader charges", "method": {"name": "r²SCAN+U (U = 1.7 eV on Mn), with Bader's analysis of the density", "program": "our DFT code", "known_error": "In our tests on over 100 crystals, our DFT code's and VASP's mean charges of an element differed by 0.01 e in the median, and by about 0.3 e at most, in perchlorates, where our DFT code's match a calculation with all the electrons."}, "notes": ["A Bader charge is not an oxidation state: in a salt it's usually smaller, and in an alloy it also counts how the atoms share the space.", "Our own script averages the atoms' charges, and gives any maximum of the density on a bond between two like atoms of a non-metal or metalloid to those atoms.", "The remaining notes are on the crystal's structure and ground state.", "In our tests on five chlorides and bromides, the gap in r²SCAN with a U was up to 1.5 eV too narrow. We have tested no fluoride, whose gap may be several eV too narrow.", "r²SCAN+U can choose the wrong magnetic order, or give one to a crystal that really has none."], "caution": "The crystal's structure or ground state is in some doubt; see the notes after the results.", "structure": {"cell": {"a": 5.339, "c": 5.838}, "sites": [["Mn", "1a", 0, 0, 0], ["In", "1d", "1/3", "2/3", 0.5], ["Al", "1e", "2/3", "1/3", 0], ["F", "6l", 0.3758, 0.065, 0.8232]], "relaxed_in": "r²SCAN+U (U = 1.7 eV on Mn)", "starting_structure": "a calculated one from the Alexandria database"}, "values": {"mean_charges_e": {"Mn": 1.65, "In": 0.98, "Al": 2.63, "F": -0.88}, "mean_basin_volumes_Å3": {"Mn": 10.6, "In": 31.1, "Al": 3.0, "F": 15.8}}, "ground_state": {"method": "r²SCAN+U", "program": "our DFT code", "energy_above_hull_meV_per_atom": 50, "magnetic_order": "ferromagnetic", "kind_of_order_is_decided_in_this_method": false}, "notes_on_the_results": {"notes": ["The basins leave out 3% of the cell, where the density is under 0.001 electrons per bohr³.", "The remaining notes are on the crystal's structure and ground state.", "The magnetic order is undecided, since the lowest states are too close to rank with confidence.", "The gap depends on the order: in r²SCAN+U and on the same k-points, another state, with opposed spins and no net moment, has a gap that is 0.12 eV wider."]}, "run_times": {"this_property": ["Our DFT code, r²SCAN+U single point with Bader charges (9 atoms, 392 k-points, spin-polarised): 50 s on 4 vCPUs (AMD EPYC)."]}}